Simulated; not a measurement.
{"formula": "Pd2Ag4Au5", "space_group": "C2/m", "property": "Bader charges", "method": {"name": "r²SCAN, with Bader's analysis of the density", "program": "our DFT code", "known_error": "In our tests on over 100 crystals, our DFT code's and VASP's mean charges of an element differed by 0.01 e in the median, and by about 0.3 e at most, in perchlorates, where our DFT code's match a calculation with all the electrons."}, "notes": ["A Bader charge is not an oxidation state: in a salt it's usually smaller, and in an alloy it also counts how the atoms share the space.", "Our own script averages the atoms' charges, and gives any maximum of the density on a bond between two like atoms of a non-metal or metalloid to those atoms.", "Electrons between the atoms, as in an electride, count as an atom's unless the density has a maximum there.", "The values leave out spin–orbit coupling."], "structure": {"cell": {"a": 18.387, "b": 2.833, "c": 7.335, "beta": 92.54}, "sites": [["Pd", "4i", 0.0555, 0, 0.3728], ["Ag", "4i", 0.2657, 0, 0.174], ["Ag", "4i", 0.4244, 0, 0.2852], ["Au", "2a", 0, 0, 0], ["Au", "4i", 0.3157, 0, 0.5421], ["Au", "4i", 0.3696, 0, 0.9103]], "relaxed_in": "r²SCAN", "starting_structure": "a calculated one from the Alexandria database"}, "values": {"mean_charges_e": {"Pd": -0.04, "Ag": 0.19, "Au": -0.14}, "mean_basin_volumes_Å3": {"Pd": 16.1, "Ag": 16.7, "Au": 18.4}}, "ground_state": {"method": "r²SCAN", "program": "our DFT code", "energy_above_hull_meV_per_atom": 65, "magnetic_order": "none"}, "run_times": {"this_property": ["Our DFT code, r²SCAN single point with Bader charges (11 atoms, 480 k-points): 32 s on 16 vCPUs (Intel Xeon)."]}}